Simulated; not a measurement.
{"formula": "Bi2ZnS4", "space_group": "C2/m", "property": "band gap under pressure", "method": {"name": "r²SCAN, from cells of slightly less and more volume with the shape and atoms relaxed, at 0 K", "program": "dft", "known_error": "In our tests of r²SCAN on nine mostly stiff crystals without moments, the gap's dE/d ln V was on average 1.0 eV from the measured one and its dE/dP 7 meV per GPa, though a soft crystal's error per GPa can be many times that."}, "notes": ["The slopes leave out spin–orbit coupling, which can change them.", "The remaining notes are on the crystal's structure and ground state.", "Without spin–orbit coupling, the gap in r²SCAN of a compound of Pb, Bi or Po can be far wider than the real one, as it is in PbTe and Bi₂Te₃.", "With spin–orbit coupling a gap in r²SCAN is usually too narrow, so it needn't be nearer the real one than the gap without."], "structure": {"cell": {"a": 12.78, "b": 3.99, "c": 14.508, "beta": 115.72}, "sites": [["Bi", "4i", 0.2229, 0, 0.3714], ["Bi", "4i", 0.3514, 0, 0.136], ["Zn", "2a", 0, 0, 0], ["Zn", "2c", 0, 0, 0.5], ["S", "4i", 0.0097, 0, 0.1622], ["S", "4i", 0.153, 0, 0.6661], ["S", "4i", 0.335, 0, 0.9515], ["S", "4i", 0.3935, 0, 0.5573]], "relaxed_in": "r²SCAN", "starting_structure": "a calculated one from the Open Quantum Materials Database"}, "values": {"gap_slope_with_pressure_meV_per_GPa": -66.4, "gap_slope_with_log_volume_eV": 2.07, "least_direct_gap_slope_with_log_volume_eV": 2.38, "hydrostatic_bulk_modulus_GPa": 31.2}, "ground_state": {"method": "r²SCAN", "program": "dft", "energy_above_hull_meV_per_atom": 68, "band_gap_eV": 1.66, "band_gap_with_spin_orbit_eV": 1.23, "magnetic_order": "none"}, "notes_on_the_results": {"notes": ["With 2% less and more volume (steps of 0.02 in ln V), and the shape and atoms relaxed, the pressure changes by +0.68 and −0.56 GPa, which is a bulk modulus of 31.2 GPa. Each 1% of volume changes a by 0.31%, b by 0.26% and c by 0.39%, and the angles too.", "The r²SCAN gap changes by −42 meV when squeezed and by +41 meV when stretched, so dE/d ln V is 2.07 eV and dE/dP is −66.4 meV per GPa.", "The least direct gap changes by −49 meV when squeezed and by +46 meV when stretched, so its dE/d ln V is 2.38 eV and its dE/dP is −76.5 meV per GPa."]}, "run_times": {"this_property": ["r²SCAN relaxation in a fixed cell, 9 runs (14 atoms, 144 k-points): from 10 s (4 steps) to 33 s (6 steps) on 16 vCPUs, summing to 2.8 min.", "r²SCAN single point with band energies, 3 runs (14 atoms, 36 k-points): from 5 s to 8 s (both of those: bands at 41 k-points) on 16 vCPUs, summing to 19 s.", "Together these used 50 vCPU-minutes."]}}